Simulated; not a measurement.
{"series": "F between the atoms in 4H-SiC, at each charge, as a scatterer of heat", "what_changes": "the charge", "about": "These values are gathered from the members' own records, and the series may have further members that aren't given here. A pair of members is compared in the methods that have both. The methods disagree on it if two put it in opposite orders, each by more than any stated margin, and it's otherwise too close to tell if one is within that margin. Signs are counted likewise. A percentage is null where the mean size is within the margin. Agreement between methods doesn't show that they're right.", "quantities": [{"quantity": "the thermal resistivity that 1e20 defects per cm³ add at 300 K, in m K/kW", "methods_and_checks": ["Each value is from VASP's force constants in that method, our T-matrix for one defect, and phono3py's Boltzmann equation, with our own sum over the three lowest branches. HSE06 and PBEsol take part of their force constants from r²SCAN, so the three aren't independent. Scattering by free carriers is left out, and for dopants that give them the measured added resistivity is typically four times r²SCAN's. For other impurities r²SCAN's is typically off by a factor of 1.6, either way. Both missed our pass mark of 1.5. Defects nearly always lower the conductivity, so the tally of signs says little here."], "members": [{"member": "a charge of +1", "note": "It's rough in every method, for a reason that its own record gives.", "r²SCAN": 1.86, "HSE06": 1.77, "PBEsol": 1.85}, {"member": "a charge of −1", "r²SCAN": 1.13, "HSE06": 1.1, "PBEsol": 1.15}], "agreement": {"all methods": {"on_each_member's_sign": {"agree": 2, "disagree": 0}, "on_each_pair's_order": {"agree": 1, "disagree": 0}}, "HSE06 against r²SCAN": {"on_each_member's_sign": {"agree": 2, "disagree": 0}, "on_each_pair's_order": {"agree": 1, "disagree": 0}, "mean_difference": -0.06, "mean_absolute_difference_as_percent_of_the_mean_size": 4.0, "mean_absolute_difference_in_changes_between_members_as_percent_of_their_mean_size": 8.2}, "PBEsol against r²SCAN": {"on_each_member's_sign": {"agree": 2, "disagree": 0}, "on_each_pair's_order": {"agree": 1, "disagree": 0}, "mean_difference": 0.005, "mean_absolute_difference_as_percent_of_the_mean_size": 1.0, "mean_absolute_difference_in_changes_between_members_as_percent_of_their_mean_size": 4.1}}}, {"quantity": "the fall in the conductivity, as a mean over directions, at 300 K with 1e20 defects per cm³, in per cent", "methods_and_checks": ["Each value is from VASP's force constants in that method, our T-matrix for one defect, and phono3py's Boltzmann equation, with our own sum over the three lowest branches. HSE06 and PBEsol take part of their force constants from r²SCAN, so the three aren't independent. Scattering by free carriers is left out, and for dopants that give them the measured added resistivity is typically four times r²SCAN's. For other impurities r²SCAN's is typically off by a factor of 1.6, either way. Both missed our pass mark of 1.5. Defects nearly always lower the conductivity, so the tally of signs says little here."], "members": [{"member": "a charge of +1", "note": "It's rough in every method, for a reason that its own record gives.", "r²SCAN": 43.4, "HSE06": 44.6, "PBEsol": 43.4}, {"member": "a charge of −1", "r²SCAN": 31.7, "HSE06": 33.2, "PBEsol": 32.3}], "agreement": {"margin": 1.0, "all methods": {"on_each_member's_sign": {"agree": 2, "disagree": 0}, "on_each_pair's_order": {"agree": 1, "disagree": 0}}, "HSE06 against r²SCAN": {"on_each_member's_sign": {"agree": 2, "disagree": 0}, "on_each_pair's_order": {"agree": 1, "disagree": 0}, "mean_difference": 1.35, "mean_absolute_difference_as_percent_of_the_mean_size": 3.6, "mean_absolute_difference_in_changes_between_members_as_percent_of_their_mean_size": 2.6}, "PBEsol against r²SCAN": {"on_each_member's_sign": {"agree": 2, "disagree": 0}, "on_each_pair's_order": {"agree": 1, "disagree": 0}, "mean_difference": 0.3, "mean_absolute_difference_as_percent_of_the_mean_size": 0.8, "mean_absolute_difference_in_changes_between_members_as_percent_of_their_mean_size": 5.1}}}]}